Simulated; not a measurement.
{"formula": "NaSmS2", "space_group": "R-3m", "property": "quasiparticle band gap", "method": {"name": "G₀W₀ from r²SCAN, without phonons or spin–orbit coupling", "program": "our DFT code", "known_error": "In our tests on six semiconductors with 4f electrons in the core, G₀W₀ from r²SCAN missed the measured optical gap by up to 0.5 eV, either way."}, "notes": ["The 4f electrons of Sm are held in the core, so this is the gap between the other bands, and any 4f level inside it is missed. There is no harder PAW file with that core, so every run has the usual one for Sm.", "Excitons absorb light below this gap: by some tens of meV in a covalent semiconductor, by up to several tenths of an eV in an oxide, and by 1 to 4 eV where molecular ions or separate groups, such as NO₂⁻ or VO₄³⁻, hold them.", "Our DFT code gives the quasiparticle levels, and our own scripts extrapolate them in plane waves and k-points and interpolate them onto a denser mesh of k-points.", "Coordinates of k are in the reciprocal axes of the conventional cell.", "The remaining notes are on the crystal's structure and ground state.", "Sm is calculated as trivalent, with its 4f electrons held in the core, so their moment and levels are left out. Its PAW file is pslibrary's, regenerated with an added f projector that was set by agreement with VASP.", "Sm's empty 4f level may really lie below the conduction band, and narrow the gap."], "caution": "The crystal's structure or ground state is in some doubt; see the notes after the results.", "values": {"band_gap_eV": 3.89, "gap_type": "indirect", "valence_top_at": "Γ", "conduction_bottom_at": "zone-boundary point k = (0, 0.5, 1)", "least_direct_gap_eV": 4.61, "least_direct_gap_at": "zone-boundary point k = (0, 0.5, 1)", "numerical_error_eV": 0.06, "quasiparticle_weight_at_valence_top": 0.77, "quasiparticle_weight_at_conduction_bottom": 0.81, "gap_between_the_same_states_in_r²SCAN_eV": 2.57, "gap_between_the_same_states_with_bare_exchange_eV": 9.3}, "structure": {"cell": {"a": 4.063, "c": 19.901}, "sites": [["Na", "3a", 0, 0, 0], ["Sm", "3b", 0, 0, 0.5], ["S", "6c", 0, 0, 0.2443]], "relaxed_in": "r²SCAN", "starting_structure": "a calculated one from the Materials Project"}, "ground_state": {"method": "r²SCAN", "program": "our DFT code", "energy_above_hull_meV_per_atom": 0, "band_gap_eV": 2.57, "magnetic_order_without_4f_moments": "none"}, "notes_on_the_results": {"notes": ["On 128 k-points, with the screening and the empty bands cut off at 100 eV, G₀W₀'s gap is an unconverged 3.71 eV. Extrapolating the mesh, from 32 and 128 points, changes that by +0.01 eV. Extrapolating the basis, by runs with harder PAW files and cutoffs of up to 400 eV on a coarser mesh, and by a remainder that is fitted to higher cutoffs in small cells, changes it by +0.17 eV. The numerical error is about ±0.06 eV, mostly from the basis.", "The remaining notes are on the crystal's structure and ground state.", "Learned potentials relaxed some other structures of this formula and put them higher, and DFT didn't calculate them, so one may still be lower."]}, "run_times": {"this_property": ["Our DFT code, G₀W₀@r²SCAN quasiparticle energies with their ground state, 6 runs (4 atoms): from 6 s (4 k-points, 231 bands, 100 eV screening cutoff) to 41 s (4 k-points, 1,739 bands, 400 eV screening cutoff) on 4 vCPUs (Intel Xeon), summing to 1.7 min.", "Our DFT code, r²SCAN single point with band energies (4 atoms, 108 k-points, bands at 16 k-points): 4 s on 4 vCPUs (Intel Xeon).", "Together these used 7.1 vCPU-minutes."]}}